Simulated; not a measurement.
{"what": "The passage of one Ne atom from the gas through monolayer InSe with no defect.", "series": ["Gases through monolayer InSe with no defect (the gas changes)", "Ne through openings in monolayer InSe (the opening changes)", "Ne through sheets with no defect (the sheet changes)"], "method": "Plane-wave PAW DFT in VASP 6.6.1, with Gaussian smearing of 0.01 eV, and a correction of the energy for the cell's dipole. Structures, and every value that names no other method, are from r²SCAN+rVV10 on Γ alone, at its own lattice constant. Structures, paths and vibrations are on quicker settings (450 eV, coarser grids and softer datasets), and the values under energies are single points at 500 eV. At each minimum and top the next lower total moment was tried too. So was the next higher, if the free guest and the empty sheet have that much, if moments were opposed, or if the gap for turning a spin was under 1.2 eV. Where a low-lying state had two or more unpaired electrons on separate atoms, one start with those opposed was tried as well. The values of HSE06+D3(BJ), rev-vdW-DF2, RPBE+D3(0) are single points at those structures, from r²SCAN+rVV10's lowest spin state and any of another total within 0.4 eV, and not their own minima or saddles. D3 is added by the library dftd3, with no three-body term. Each value under energies includes the change that r²SCAN+rVV10 gave on a shifted 2×2 k-mesh. The periodic cell is neutral, with one guest, and the sheet free-standing, with no substrate or field. Spin is collinear, with no spin–orbit coupling. Energies are static, with no zero-point or thermal terms, except where they say so.", "search": "The learned potential PET-MAD-S 1.6 proposed the structures. It relaxed the gas from 36 random places and turns within the sheet, each at a fixed height and within 2.5 Å of the cell's middle, and from ten above it. From 5 of the lowest of those in which the gas and the sheet stayed whole, it pulled the gas out to both sides, which gave 5 whole ways through. r²SCAN+rVV10 followed the lowest from end to end, by our own optimiser: each image was relaxed across the path, with a spring to its proposed place, and the saddles of any highest humps were then converged with no spring. A saddle's order was tested only in the gas's own vibrations. Minima were relaxed in r²SCAN+rVV10 with every atom free and the cell fixed. No way was tried on which the gas comes out in pieces or changes atoms with the sheet, and reactions weren't searched for, so a lower route or minimum may exist.", "lab_check": "This kind missed four of its five marks against measurements, in r²SCAN+rVV10, one of them only for want of two rates. The barriers out of bilayer silica's cage for Ar, Kr and Xe are 1% under, 11% over and 22% over those that we infer from release temperatures on Ru (Zhong et al., Adv. Funct. Mater. 29, 1806583), so their rise from Ar to Xe is 57% too steep. Ten wells on graphene are 19% deeper in all than values scaled from graphite's, and neon's twice as deep. Three wells' heights are within 4%. Of twelve measured limits on rates through perfect sheets, ten are met, and for two we have no rate. We found no measured barrier for a known vacancy, boundary or hole, so those are unchecked.", "known_errors": "The search can miss a lower path or minimum. Eight random cases were searched again, harder and from another seed: seven gave the same within 2 meV, and one a top 16% higher. In cells 1.8 times as large, three cases on graphene and h-BN had tops and wells within 7%. The other functionals are at the main one's lattice constant, so part of their spread is strain. In graphene and h-BN, RPBE gains about 0.8 eV for each Å by which the sheet's bonds lengthen in all, which can be most of a low barrier, and rev-vdW-DF2 a third of that. On the chalcogenides that turns the relaxations' noise into up to 0.01 eV, or all of helium's well. ", "definitions": "Energies count from the free, relaxed gas and the empty sheet, unless they say otherwise. The path runs from above the sheet to below it. A height is that of the gas's centre of mass over the sheet's middle plane, as that lies about the opening. A well is a minimum in which the gas is whole, and none of its atoms lies within 1.2 times their covalent radii's sum of one of the sheet's. A minimum that fails that test counts as bonded, but for a noble gas's. The energy that is simply called the well's is that of the lowest before the path's first hump, or where the faces are alike, of any deeper one after its last, whose mirror image would come first. One within the opening is any between the first and last humps, and can lie outside the sheet. The contacts are the shortest, and the tightest for the atoms' covalent radii, and needn't be whole shells. An element's widening is the mean move, away from the gas and within the sheet's plane, of its atom that is nearest to the gas and any up to 0.3 Å further.", "empty_sheet": {"cell": "In32Se32", "lattice_constant_A": 4.01, "faces_are_alike": true, "widest_straight_channel_radius_to_the_nuclei_A": 2.31, "cell_moment_muB": 0, "gap_between_the_cells_levels_at_Γ_eV": {"r²SCAN+rVV10": 2.15, "HSE06+D3(BJ)": 2.51}}, "free_gas": {"moment_muB": 0}, "energies": {"top_over_the_free_gas_eV": {"r²SCAN+rVV10": 2.26, "HSE06+D3(BJ)": 2.43, "rev-vdW-DF2": 2.35, "RPBE+D3(0)": 2.61}, "well_over_the_free_gas_eV": {"r²SCAN+rVV10": -0.052, "HSE06+D3(BJ)": -0.048, "rev-vdW-DF2": -0.025, "RPBE+D3(0)": -0.025}, "well_within_the_opening_over_the_free_gas_eV": {"r²SCAN+rVV10": 0.81, "HSE06+D3(BJ)": 0.98, "rev-vdW-DF2": 0.94, "RPBE+D3(0)": 1.05}, "top_over_the_well_eV": {"r²SCAN+rVV10": 2.31, "HSE06+D3(BJ)": 2.48, "rev-vdW-DF2": 2.37, "RPBE+D3(0)": 2.64}, "top_over_the_well_within_the_opening_eV": {"r²SCAN+rVV10": 1.44, "HSE06+D3(BJ)": 1.45, "rev-vdW-DF2": 1.41, "RPBE+D3(0)": 1.56}}, "agreement": {"top_over_the_free_gas": "The 4 functionals span 0.35 eV (15% of r²SCAN+rVV10's value), and agree on the sign.", "well_over_the_free_gas": "The 4 functionals span 0.027 eV (52% of r²SCAN+rVV10's value), and agree on the sign."}, "the_gas's_vibrations_per_cm": {"about": "Harmonic, with the sheet held still, and negative where imaginary. Those under about 100 are within the noise.", "at_the_top": [327, 334], "along_the_path": -165}, "what_zero_point_energy_would_add_to_the_top_eV": 0.041, "rates": {"about": "Passages a second through one opening, from the gas at 1 bar, by harmonic transition-state theory with no tunnelling: the prefactor times exp(−top/kT). The prefactor has the ideal gas's free energy, and its vibrations and zero-point energy, free and at the top, with the sheet held still and soft or imaginary modes taken as at least 50 cm⁻¹. It counts one saddle, however many alike there are, and assumes that the opening is empty, so it's rough, by a factor of ten or more. A method whose rate would exceed that at which the gas arrives at the channel is left out.", "at_25_C": {"the_gas's_entropy_J_per_mol_K": 146, "log10_of_arrivals_per_s": 8.8, "log10_of_the_prefactor_per_s": 5.7, "log10_of_the_rate_per_s": {"r²SCAN+rVV10": -32.5, "HSE06+D3(BJ)": -35.3, "rev-vdW-DF2": -34.0, "RPBE+D3(0)": -38.4}, "spread_in_decades": 5.9}, "at_400_C": {"the_gas's_entropy_J_per_mol_K": 163, "log10_of_arrivals_per_s": 8.6, "log10_of_the_prefactor_per_s": 6.0, "log10_of_the_rate_per_s": {"r²SCAN+rVV10": -10.9, "HSE06+D3(BJ)": -12.2, "rev-vdW-DF2": -11.6, "RPBE+D3(0)": -13.6}, "spread_in_decades": 2.6}}, "well_before_the_top": {"height_A": 5.45, "closest_contacts_A": ["Ne to Se 3.60", "Ne to Se 3.61", "Ne to Se 3.64", "Ne to In 4.06"], "bader_charge_e": -0.01, "largest_move_of_a_sheet_atom_A": 0.01, "cell_moment_muB": 0, "gap_between_the_cells_levels_at_Γ_eV": {"r²SCAN+rVV10": 2.14, "HSE06+D3(BJ)": 2.51}}, "well_within_the_opening": {"height_A": 0.0, "closest_contacts_A": ["Ne to In 2.83", "Ne to In 2.84", "Ne to In 2.83", "Ne to In 2.84", "Ne to In 2.84", "Ne to In 2.84"], "bader_charge_e": -0.1, "widening_A": {"In": 0.15}, "largest_move_of_a_sheet_atom_A": 0.15, "cell_moment_muB": 0, "gap_between_the_cells_levels_at_Γ_eV": {"r²SCAN+rVV10": 2.02, "HSE06+D3(BJ)": 2.39}}, "top_of_the_path": {"height_A": -2.14, "closest_contacts_A": ["Ne to In 2.56", "Ne to In 2.56", "Ne to In 2.56", "Ne to Se 2.61", "Ne to Se 2.61", "Ne to Se 2.61"], "bader_charge_e": -0.11, "widening_A": {"In": 0.16, "Se": 0.25}, "largest_move_of_a_sheet_atom_A": 0.25, "cell_moment_muB": 0, "gap_between_the_cells_levels_at_Γ_eV": {"r²SCAN+rVV10": 2.01, "HSE06+D3(BJ)": 2.38}, "energy_of_deforming_the_sheet_alone_eV": 0.57}, "path": {"about": "In r²SCAN+rVV10 on the quicker settings and the coarser mesh, with the smearing's entropy. Here energies count from the first image, in which the gas is already near the sheet, at about -0.04 eV from the free gas. The images include the saddles that were climbed. The others are only roughly relaxed, on springs, and can lie a few per cent over those. Of two humps that mirror each other only one was climbed. ", "images_height_A": [5.68, 4.96, 4.24, 3.53, 2.8, 2.1, 1.4, 0.68, 0.01, -0.03, -0.01, 0.01, 0.0, 0.0, 0.01, -0.69, -1.41, -2.14, -2.8, -3.53, -4.23, -4.96, -5.68], "images_eV": [0.0, 0.01, 0.22, 0.8, 1.71, 2.21, 1.69, 1.03, 0.8, 1.19, 1.66, 1.67, 1.65, 1.18, 0.8, 1.03, 1.69, 2.21, 1.71, 0.8, 0.22, 0.01, 0.0], "saddles": [{"height_A": -2.14, "eV": 2.21}]}, "structures": {"about": "Cartesian positions in Å, from r²SCAN+rVV10, of the guest and then of 24 of the sheet's atoms about its way.", "cell": [[16.041, 0.0, 0.0], [-8.021, 13.892, 0.0], [0.0, 0.0, 19.0]], "empty": ["In 0.00 2.32 1.39", "In 0.00 2.31 -1.39", "Se 2.00 1.16 2.68", "Se 2.01 1.16 -2.68", "In -2.00 5.79 1.39", "In -2.01 5.79 -1.39", "Se 0.00 4.63 2.68", "Se 0.00 4.63 -2.68", "In 2.01 -1.16 1.39", "In 2.01 -1.16 -1.39", "Se -6.02 1.16 2.68", "Se -6.02 1.16 -2.68", "Se -4.01 -2.32 2.68", "Se -4.01 -2.32 -2.68", "In -4.01 2.32 1.39", "In -4.01 2.32 -1.39", "Se -2.01 1.16 2.68", "Se -2.01 1.16 -2.68", "Se -4.01 4.63 2.68", "Se -4.01 4.63 -2.68", "In -2.01 -1.16 1.39", "In -2.01 -1.16 -1.39", "Se 0.00 -2.32 2.68", "Se 0.00 -2.32 -2.68"], "well_before_the_top": ["Ne 2.01 -1.19 5.46", "In 0.00 2.32 1.39", "In 0.00 2.32 -1.39", "Se 2.00 1.16 2.68", "Se 2.00 1.16 -2.68", "In -2.00 5.79 1.39", "In -2.01 5.79 -1.39", "Se 0.00 4.63 2.68", "Se 0.00 4.63 -2.68", "In 2.01 -1.16 1.40", "In 2.00 -1.16 -1.39", "Se -6.02 1.16 2.68", "Se -6.02 1.16 -2.68", "Se -4.01 -2.32 2.68", "Se -4.01 -2.31 -2.68", "In -4.01 2.31 1.39", "In -4.01 2.31 -1.39", "Se -2.00 1.16 2.68", "Se -2.01 1.16 -2.68", "Se -4.01 4.63 2.68", "Se -4.01 4.63 -2.68", "In -2.01 -1.16 1.39", "In -2.01 -1.16 -1.39", "Se 0.00 -2.32 2.68", "Se 0.00 -2.31 -2.68"], "well_within_the_opening": ["Ne -2.01 3.47 0.00", "In 0.13 2.24 1.40", "In 0.13 2.24 -1.40", "Se 2.07 1.12 2.78", "Se 2.07 1.12 -2.78", "In -2.01 5.94 1.40", "In -2.01 5.94 -1.40", "Se -0.01 4.62 2.60", "Se -0.01 4.62 -2.60", "In 2.01 -1.14 1.39", "In 2.01 -1.14 -1.40", "Se -6.08 1.12 2.78", "Se -6.08 1.12 -2.78", "Se -4.02 -2.31 2.68", "Se -4.02 -2.31 -2.69", "In -4.14 2.24 1.40", "In -4.14 2.24 -1.40", "Se -2.00 1.17 2.60", "Se -2.01 1.17 -2.60", "Se -4.00 4.62 2.60", "Se -4.00 4.62 -2.60", "In -2.01 -1.18 1.39", "In -2.01 -1.18 -1.39", "Se 0.01 -2.31 2.68", "Se 0.01 -2.31 -2.69"], "top_of_the_path": ["Ne -2.01 3.47 -2.16", "In 0.03 2.30 1.27", "In 0.14 2.23 -1.52", "Se 1.99 1.17 2.67", "Se 2.12 1.09 -2.78", "In -2.01 5.82 1.27", "In -2.00 5.95 -1.52", "Se -0.02 4.62 2.55", "Se 0.22 4.76 -2.65", "In 2.00 -1.15 1.40", "In 2.00 -1.17 -1.39", "Se -6.00 1.17 2.67", "Se -6.13 1.09 -2.79", "Se -4.03 -2.31 2.75", "Se -4.02 -2.36 -2.67", "In -4.04 2.30 1.26", "In -4.15 2.24 -1.53", "Se -2.01 1.18 2.55", "Se -2.01 0.91 -2.65", "Se -3.99 4.62 2.55", "Se -4.23 4.76 -2.66", "In -2.01 -1.22 1.44", "In -2.00 -1.31 -1.32", "Se 0.02 -2.31 2.75", "Se 0.01 -2.36 -2.67"]}, "run_times": ["r²SCAN+rVV10 relaxations of the perfect sheet's unit in VASP, at eight lattice constants (4 atoms): 684 s on 32 vCPUs (Intel Xeon).", "r²SCAN+rVV10 relaxation in VASP, with any trials of other spin states, 5 runs (64 to 65 atoms): 241 to 327 s each on 32 vCPUs (AMD EPYC, Intel Xeon).", "a search for resting places and paths, by the learned potential PET-MAD-S 1.6 (65 atoms): 343 s on 8 vCPUs (AMD EPYC).", "r²SCAN+rVV10 relaxation of one image across its path, in VASP, 23 runs (65 atoms): 217 to 725 s each on 16 vCPUs (AMD EPYC, Intel Xeon).", "r²SCAN+rVV10 search for a saddle in VASP, with the guest's vibrations and any trials of other spin states there (65 atoms): 522 s on 32 vCPUs (Intel Xeon).", "single points in VASP, with any trials of other spin states, by r²SCAN+rVV10, rev-vdW-DF2, RPBE+D3(0), 4 runs (64 to 65 atoms): 2,716 to 3,589 s each on 16 vCPUs (AMD EPYC, Intel Xeon).", "single points in VASP, with any trials of other spin states, by r²SCAN+rVV10, HSE06+D3(BJ), 4 runs (64 to 65 atoms): 1,043 to 1,658 s each on 32 vCPUs (AMD EPYC, Intel Xeon).", "single points in VASP, with any trials of other spin states, by r²SCAN+rVV10 (64 atoms): 691 s on 16 vCPUs (AMD EPYC).", "single points in VASP, with any trials of other spin states, by r²SCAN+rVV10, rev-vdW-DF2, RPBE+D3(0) (1 atoms): 180 s on 8 vCPUs (AMD EPYC).", "single points in VASP, with any trials of other spin states, by r²SCAN+rVV10, HSE06+D3(BJ) (1 atoms): 238 s on 8 vCPUs (Intel Xeon).", "single points in VASP, with any trials of other spin states, by r²SCAN+rVV10 (1 atoms): 58 s on 8 vCPUs (AMD EPYC)."]}